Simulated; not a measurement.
{"formula": "YbAgGe", "space_group": "P-62m", "property": "the elastic constants, and the bulk, shear and Young's moduli", "method": {"name": "small strains, starting from the crystal as relaxed in optB86b-vdW", "program": "VASP 6.6.1", "run_in": "optB86b-vdW", "as_run": ["VASP strained the relaxed crystal, in optB86b-vdW."], "in_general": "The cell is strained slightly along each independent direction, its atoms are relaxed, and the elastic constants are read from the stresses, in the ground state's own method and magnetic order. The moduli are Hill's means for a dense polycrystal at 0 K. They say how a perfect crystal gives at first, and nothing of when it yields or breaks. Our DFT code, VASP or ABINIT gives the forces and stresses, and our own scripts fit the constants to them. Outside our DFT code they also relax the atoms, and they correct VASP's stress for its cutoff."}, "notes": ["VASP strained the relaxed crystal, in optB86b-vdW."], "structure": {"cell": {"a": 7.075, "c": 4.241}, "sites": [["Yb", "3f", 0.4212, 0, 0], ["Ag", "3g", 0.7538, 0, 0.5], ["Ge", "1a", 0, 0, 0], ["Ge", "2d", "1/3", "2/3", 0.5]], "relaxed_in": "optB86b-vdW", "starting_structure": "a measured one from the Crystallography Open Database"}, "values": {"bulk_modulus_in_GPa": 75, "shear_modulus_in_GPa": 35, "Young's_modulus_in_GPa": 90}, "notes_on_the_results": {"notes": ["Elastic constants in GPa (atoms relaxed under strains of about 2%, x along a and y in the plane of a and b): C₁₁ = 112, C₁₂ = 49.1, C₁₃ = 63.2, C₃₃ = 103, C₄₄ = 51.9.", "A polycrystal, by Hill's mean: bulk modulus 75.2 GPa, shear modulus 34.6 GPa, Young's modulus 89.9 GPa, Poisson's ratio 0.30."]}, "run_times": {"this_calculation": ["The learned potential PET-OMat, finite-difference Hessian to precondition DFT's relaxation, 4 runs (9 atoms): 9 to 10 s each on 4 vCPUs (AMD EPYC), summing to 38 s.", "VASP, optB86b-vdW relaxation in a fixed cell for the elastic constants, 4 runs (9 atoms, 896 k-points, 3 steps): 17 min to 1.7 h each on 16 vCPUs, summing to 3.3 h.", "Together these used 53 vCPU-hours."]}}